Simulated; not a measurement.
{"material": "amorphous La₀.₇Al₀.₃O₁.₅ on GaN", "family": "amorphous insulators on GaN and silicon carbide", "design": {"channel": "GaN", "host": "La", "guest": "Al", "share": 0.3, "nitrogen": 0}, "what": "one periodic stack of amorphous La₀.₇Al₀.₃O₁.₅ and GaN(0001), with two interfaces", "formula": "Al12Ga120La28H18N120O69", "method": "Quenched from the melt with the learned potential PET-MAD, and partly relaxed in r²SCAN with the channel's inner planes held. The barriers use this stack's line-up, HSE06 edges for the channel, and dielectric-dependent PBE0 edges for the vibrating glass. The channel is two mirrored halves, whose backs are capped with hydrogen and face each other across a gap.", "check_against_measurements": {"summary": "Barriers for holes were compared with 18 photoemission values from three groups, mostly of simple oxides on GaN. A change of insulator within one group's values was 0.63 eV off, against 1.03 eV for predicting no change, but among the metal oxides alone it was hardly better than predicting no change. Barriers for electrons failed the same check (1.6 eV off, no better than no change), and oxynitrides, the interface's own dipole and the other properties are unchecked.", "properties": {"barrier for holes": {"bar": "missed, with an error in a change of 0.63 eV, where 0.5 was allowed and predicting no change gives 1.03", "least_change_taken_as_resolved": "0.65 eV"}}, "failed": {"barrier for electrons": "an error in a change of 1.63 eV, against a bar of 0.50 and 1.60 for predicting no change"}}, "known_limit": "Against 12 measured cases on GaN and SiC, ten of this method's conduction edges were within about 0.8 eV, as often high as low. MgO's was about 3 eV too low, and that of an oxide of Al and Ti 1.5 eV too high. So a change in the barrier for electrons between insulators was no better than predicting none.", "caveats": ["By our own rule, a cell is partly crystallised if its cations' strongest Bragg peak is over half a perfect crystal's. Glassy ones have 0.15 to 0.4 of it, and some lie between.", "The hybrid's gaps of these glasses can miss those of real films by about 2 eV either way. Silica's is 9.9 eV against a measured 8.9 (Afanas'ev and Stesmans, 2000), and MgO's barriers on GaN are 2.3 eV for holes and 0.1 for electrons, against a measured 1.2 and 2.8 (Supardan and colleagues, 2019)."], "against_photoemission": "This very pair wasn't compared. In the check's La₂O₃ on GaN, the barrier for holes is 0.97 eV below one group's measured value. This design may miss by another amount.", "quench_ps": 13.8, "partly_crystallised": false, "strongest_bragg_peak_of_the_cations": 0.261, "barriers_ev": {"electrons": 1.811, "holes": 0.543}, "r2scan_gap_at_one_k_point_ev": 2.182, "largest_force_left_ev_angstrom": 0.158, "structure_from_learned_potential": {"lattice_angstrom": [[9.567, 5.524, 0.0], [-9.567, 5.524, 0.0], [0.0, 0.0, 46.585]], "sites_fractional": [["Ga", 0.9969, 0.4946, 0.6019], ["Ga", 0.1692, 0.834, 0.6031], ["Ga", 0.0028, 0.0035, 0.6044], ["Ga", 0.176, 0.3366, 0.6048], ["Ga", 0.3354, 0.6713, 0.5945], ["Ga", 0.3308, 0.1656, 0.6018], ["Ga", 0.5052, 0.5037, 0.5912], ["Ga", 0.6727, 0.8344, 0.6065], ["Ga", 0.5006, 0.0032, 0.6039], ["Ga", 0.6628, 0.3319, 0.6022], ["Ga", 0.8375, 0.6656, 0.6014], ["Ga", 0.8343, 0.1641, 0.6041], ["N", 0.1648, 0.6638, 0.5882], ["N", 0.3347, 0.001, 0.5885], ["N", 0.1674, 0.1693, 0.5887], ["N", 0.3362, 0.5037, 0.5874], ["N", 0.5058, 0.8364, 0.5898], ["N", 0.4979, 0.3326, 0.5871], ["N", 0.6722, 0.6714, 0.5883], ["N", 0.8334, 0.997, 0.5893], ["N", 0.6679, 0.1679, 0.5893], ["N", 0.8316, 0.4969, 0.5875], ["N", 0.0028, 0.8351, 0.5893], ["N", 0.0058, 0.3317, 0.5899], ["Ga", 0.164, 0.6664, 0.5456], ["Ga", 0.3336, 0.9998, 0.5468], ["Ga", 0.1659, 0.1664, 0.547], ["Ga", 0.3304, 0.4983, 0.5443], ["Ga", 0.5039, 0.8367, 0.5465], ["Ga", 0.4998, 0.3299, 0.5449], ["Ga", 0.6711, 0.6714, 0.5455], ["Ga", 0.8342, 0.0002, 0.5475], ["Ga", 0.6676, 0.1668, 0.5472], ["Ga", 0.8328, 0.4993, 0.5462], ["Ga", 0.0011, 0.8349, 0.5471], ["Ga", 0.0002, 0.3321, 0.5475], ["N", 0.0, 0.5, 0.5328], ["N", 0.1667, 0.8333, 0.5328], ["N", 0.0, 0.0, 0.5328], ["N", 0.1667, 0.3333, 0.5328], ["N", 0.3333, 0.6667, 0.5328], ["N", 0.3333, 0.1667, 0.5328], ["N", 0.5, 0.5, 0.5328], ["N", 0.6667, 0.8333, 0.5328], ["N", 0.5, 0.0, 0.5328], ["N", 0.6667, 0.3333, 0.5328], ["N", 0.8333, 0.6667, 0.5328], ["N", 0.8333, 0.1667, 0.5328], ["Ga", 0.0, 0.5, 0.4908], ["Ga", 0.1667, 0.8333, 0.4908], ["Ga", 0.0, 0.0, 0.4908], ["Ga", 0.1667, 0.3333, 0.4908], ["Ga", 0.3333, 0.6667, 0.4908], ["Ga", 0.3333, 0.1667, 0.4908], ["Ga", 0.5, 0.5, 0.4908], ["Ga", 0.6667, 0.8333, 0.4908], ["Ga", 0.5, 0.0, 0.4908], ["Ga", 0.6667, 0.3333, 0.4908], ["Ga", 0.8333, 0.6667, 0.4908], ["Ga", 0.8333, 0.1667, 0.4908], ["N", 0.1667, 0.6667, 0.477], ["N", 0.3333, 1.0, 0.477], ["N", 0.1667, 0.1667, 0.477], ["N", 0.3333, 0.5, 0.477], ["N", 0.5, 0.8333, 0.477], ["N", 0.5, 0.3333, 0.477], ["N", 0.6667, 0.6667, 0.477], ["N", 0.8333, 1.0, 0.477], ["N", 0.6667, 0.1667, 0.477], ["N", 0.8333, 0.5, 0.477], ["N", 0.0, 0.8333, 0.477], ["N", 1.0, 0.3333, 0.477], ["Ga", 0.1667, 0.6667, 0.435], ["Ga", 0.3333, 1.0, 0.435], ["Ga", 0.1667, 0.1667, 0.435], ["Ga", 0.3333, 0.5, 0.435], ["Ga", 0.5, 0.8333, 0.435], ["Ga", 0.5, 0.3333, 0.435], ["Ga", 0.6667, 0.6667, 0.435], ["Ga", 0.8333, 1.0, 0.435], ["Ga", 0.6667, 0.1667, 0.435], ["Ga", 0.8333, 0.5, 0.435], ["Ga", 0.0, 0.8333, 0.435], ["Ga", 1.0, 0.3333, 0.435], ["N", 0.0, 0.5, 0.4213], ["N", 0.1667, 0.8333, 0.4213], ["N", 0.0, 0.0, 0.4213], ["N", 0.1667, 0.3333, 0.4213], ["N", 0.3333, 0.6667, 0.4213], ["N", 0.3333, 0.1667, 0.4213], ["N", 0.5, 0.5, 0.4213], ["N", 0.6667, 0.8333, 0.4213], ["N", 0.5, 0.0, 0.4213], ["N", 0.6667, 0.3333, 0.4213], ["N", 0.8333, 0.6667, 0.4213], ["N", 0.8333, 0.1667, 0.4213], ["Ga", 0.0, 0.5, 0.3793], ["Ga", 0.1667, 0.8333, 0.3793], ["Ga", 0.0, 0.0, 0.3793], ["Ga", 0.1667, 0.3333, 0.3793], ["Ga", 0.3333, 0.6667, 0.3793], ["Ga", 0.3333, 0.1667, 0.3793], ["Ga", 0.5, 0.5, 0.3793], ["Ga", 0.6667, 0.8333, 0.3793], ["Ga", 0.5, 0.0, 0.3793], ["Ga", 0.6667, 0.3333, 0.3793], ["Ga", 0.8333, 0.6667, 0.3793], ["Ga", 0.8333, 0.1667, 0.3793], ["N", 0.1667, 0.6667, 0.3655], ["N", 0.3333, 1.0, 0.3655], ["N", 0.1667, 0.1667, 0.3655], ["N", 0.3333, 0.5, 0.3655], ["N", 0.5, 0.8333, 0.3655], ["N", 0.5, 0.3333, 0.3655], ["N", 0.6667, 0.6667, 0.3655], ["N", 0.8333, 1.0, 0.3655], ["N", 0.6667, 0.1667, 0.3655], ["N", 0.8333, 0.5, 0.3655], ["N", 0.0, 0.8333, 0.3655], ["N", 1.0, 0.3333, 0.3655], ["H", 0.3333, 1.0, 0.3436], ["H", 0.1667, 0.1667, 0.3436], ["H", 0.3333, 0.5, 0.3436], ["H", 0.5, 0.8333, 0.3436], ["H", 0.6667, 0.6667, 0.3436], ["H", 0.6667, 0.1667, 0.3436], ["H", 0.8333, 0.5, 0.3436], ["H", 0.0, 0.8333, 0.3436], ["H", 1.0, 0.3333, 0.3436], ["Ga", 0.0015, 0.4945, 0.9984], ["Ga", 0.1641, 0.8276, 0.0011], ["Ga", 0.9992, 0.9948, 0.0027], ["Ga", 0.1717, 0.3353, 0.0021], ["Ga", 0.339, 0.6634, 0.9999], ["Ga", 0.3296, 0.1591, 0.9986], ["Ga", 0.5032, 0.4958, 0.0012], ["Ga", 0.6749, 0.8293, 1.0], ["Ga", 0.5014, 0.9928, 0.9986], ["Ga", 0.6674, 0.3286, 0.0013], ["Ga", 0.8319, 0.6581, 0.0006], ["Ga", 0.8323, 0.1615, 0.9989], ["N", 0.1705, 0.6625, 0.0125], ["N", 0.3346, 0.995, 0.0125], ["N", 0.1678, 0.1644, 0.0138], ["N", 0.3389, 0.5001, 0.0146], ["N", 0.5039, 0.8295, 0.0134], ["N", 0.4975, 0.3267, 0.0139], ["N", 0.6677, 0.6604, 0.0142], ["N", 0.8342, 0.9982, 0.0144], ["N", 0.6652, 0.1598, 0.0131], ["N", 0.8355, 0.4943, 0.0138], ["N", 0.9984, 0.8267, 0.015], ["N", 0.0, 0.3281, 0.0135], ["Ga", 0.167, 0.6656, 0.0553], ["Ga", 0.3341, 0.9999, 0.0552], ["Ga", 0.1674, 0.1665, 0.056], ["Ga", 0.3345, 0.5007, 0.0564], ["Ga", 0.5006, 0.8331, 0.0554], ["Ga", 0.4994, 0.3323, 0.0558], ["Ga", 0.667, 0.6662, 0.056], ["Ga", 0.833, 0.0002, 0.056], ["Ga", 0.6665, 0.1653, 0.0554], ["Ga", 0.8341, 0.4995, 0.0557], ["Ga", 0.9996, 0.8322, 0.0564], ["Ga", 0.9993, 0.3325, 0.0555], ["N", 0.0, 0.5, 0.0695], ["N", 0.1667, 0.8333, 0.0695], ["N", 0.0, 0.0, 0.0695], ["N", 0.1667, 0.3333, 0.0695], ["N", 0.3333, 0.6667, 0.0695], ["N", 0.3333, 0.1667, 0.0695], ["N", 0.5, 0.5, 0.0695], ["N", 0.6667, 0.8333, 0.0695], ["N", 0.5, 0.0, 0.0695], ["N", 0.6667, 0.3333, 0.0695], ["N", 0.8333, 0.6667, 0.0695], ["N", 0.8333, 0.1667, 0.0695], ["Ga", 0.0, 0.5, 0.1115], ["Ga", 0.1667, 0.8333, 0.1115], ["Ga", 0.0, 0.0, 0.1115], ["Ga", 0.1667, 0.3333, 0.1115], ["Ga", 0.3333, 0.6667, 0.1115], ["Ga", 0.3333, 0.1667, 0.1115], ["Ga", 0.5, 0.5, 0.1115], ["Ga", 0.6667, 0.8333, 0.1115], ["Ga", 0.5, 0.0, 0.1115], ["Ga", 0.6667, 0.3333, 0.1115], ["Ga", 0.8333, 0.6667, 0.1115], ["Ga", 0.8333, 0.1667, 0.1115], ["N", 0.1667, 0.6667, 0.1252], ["N", 0.3333, 1.0, 0.1252], ["N", 0.1667, 0.1667, 0.1252], ["N", 0.3333, 0.5, 0.1252], ["N", 0.5, 0.8333, 0.1252], ["N", 0.5, 0.3333, 0.1252], ["N", 0.6667, 0.6667, 0.1252], ["N", 0.8333, 1.0, 0.1252], ["N", 0.6667, 0.1667, 0.1252], ["N", 0.8333, 0.5, 0.1252], ["N", 0.0, 0.8333, 0.1252], ["N", 1.0, 0.3333, 0.1252], ["Ga", 0.1667, 0.6667, 0.1673], ["Ga", 0.3333, 1.0, 0.1673], ["Ga", 0.1667, 0.1667, 0.1673], ["Ga", 0.3333, 0.5, 0.1673], ["Ga", 0.5, 0.8333, 0.1673], ["Ga", 0.5, 0.3333, 0.1673], ["Ga", 0.6667, 0.6667, 0.1673], ["Ga", 0.8333, 1.0, 0.1673], ["Ga", 0.6667, 0.1667, 0.1673], ["Ga", 0.8333, 0.5, 0.1673], ["Ga", 0.0, 0.8333, 0.1673], ["Ga", 1.0, 0.3333, 0.1673], ["N", 0.0, 0.5, 0.181], ["N", 0.1667, 0.8333, 0.181], ["N", 0.0, 0.0, 0.181], ["N", 0.1667, 0.3333, 0.181], ["N", 0.3333, 0.6667, 0.181], ["N", 0.3333, 0.1667, 0.181], ["N", 0.5, 0.5, 0.181], ["N", 0.6667, 0.8333, 0.181], ["N", 0.5, 0.0, 0.181], ["N", 0.6667, 0.3333, 0.181], ["N", 0.8333, 0.6667, 0.181], ["N", 0.8333, 0.1667, 0.181], ["Ga", 0.0, 0.5, 0.223], ["Ga", 0.1667, 0.8333, 0.223], ["Ga", 0.0, 0.0, 0.223], ["Ga", 0.1667, 0.3333, 0.223], ["Ga", 0.3333, 0.6667, 0.223], ["Ga", 0.3333, 0.1667, 0.223], ["Ga", 0.5, 0.5, 0.223], ["Ga", 0.6667, 0.8333, 0.223], ["Ga", 0.5, 0.0, 0.223], ["Ga", 0.6667, 0.3333, 0.223], ["Ga", 0.8333, 0.6667, 0.223], ["Ga", 0.8333, 0.1667, 0.223], ["N", 0.1667, 0.6667, 0.2367], ["N", 0.3333, 1.0, 0.2367], ["N", 0.1667, 0.1667, 0.2367], ["N", 0.3333, 0.5, 0.2367], ["N", 0.5, 0.8333, 0.2367], ["N", 0.5, 0.3333, 0.2367], ["N", 0.6667, 0.6667, 0.2367], ["N", 0.8333, 1.0, 0.2367], ["N", 0.6667, 0.1667, 0.2367], ["N", 0.8333, 0.5, 0.2367], ["N", 0.0, 0.8333, 0.2367], ["N", 1.0, 0.3333, 0.2367], ["H", 0.3333, 1.0, 0.2586], ["H", 0.1667, 0.1667, 0.2586], ["H", 0.3333, 0.5, 0.2586], ["H", 0.5, 0.8333, 0.2586], ["H", 0.6667, 0.6667, 0.2586], ["H", 0.6667, 0.1667, 0.2586], ["H", 0.8333, 0.5, 0.2586], ["H", 0.0, 0.8333, 0.2586], ["H", 1.0, 0.3333, 0.2586], ["La", 0.0683, 0.9783, 0.7369], ["O", 0.7057, 0.0881, 0.8845], ["O", 0.6485, 0.3624, 0.641], ["La", 0.8871, 0.8308, 0.6733], ["O", 0.4325, 0.4914, 0.7123], ["O", 0.1887, 0.8237, 0.6413], ["O", 0.1617, 0.248, 0.7202], ["O", 0.9992, 0.9823, 0.9631], ["O", 0.1095, 0.8698, 0.6968], ["O", 0.3456, 0.0224, 0.7615], ["La", 0.1952, 0.7701, 0.7996], ["La", 0.2038, 0.4981, 0.7361], ["O", 0.0167, 0.0155, 0.6436], ["O", 0.3757, 0.2951, 0.7615], ["La", 0.2819, 0.1229, 0.7996], ["O", 0.8639, 0.4895, 0.9099], ["Al", 0.492, 0.704, 0.8018], ["Al", 0.3397, 0.3173, 0.7258], ["O", 0.3513, 0.1927, 0.6407], ["O", 0.8072, 0.1935, 0.6991], ["O", 0.842, 0.7402, 0.731], ["O", 0.83, 0.6444, 0.6408], ["Al", 0.9808, 0.9298, 0.8847], ["O", 0.2033, 0.3642, 0.9626], ["La", 0.0263, 0.2169, 0.6731], ["La", 0.449, 0.3997, 0.6632], ["O", 0.6878, 0.4406, 0.7811], ["O", 0.0537, 0.8851, 0.8554], ["O", 0.5465, 0.8378, 0.8522], ["La", 0.9439, 0.2116, 0.8619], ["O", 0.6756, 0.8159, 0.6456], ["O", 0.4476, 0.8346, 0.7967], ["La", 0.331, 0.6265, 0.8723], ["O", 0.7485, 0.5826, 0.8643], ["O", 0.6254, 0.8756, 0.7296], ["La", 0.2268, 0.3849, 0.8085], ["O", 0.5267, 0.816, 0.9095], ["O", 0.535, 0.3301, 0.9121], ["La", 0.9022, 0.6044, 0.757], ["O", 0.649, 0.1307, 0.7757], ["Al", 0.4919, 0.3133, 0.9489], ["O", 0.8246, 0.337, 0.8451], ["La", 0.5816, 0.0299, 0.8262], ["O", 0.1373, 0.8279, 0.9613], ["La", 0.293, 0.8677, 0.9266], ["La", 0.8108, 0.0922, 0.7443], ["Al", 0.3513, 0.4937, 0.9447], ["O", 0.8166, 0.0948, 0.82], ["O", 0.1673, 0.6378, 0.9082], ["La", 0.0323, 0.18, 0.9382], ["O", 0.8168, 0.9129, 0.8762], ["O", 0.8365, 0.493, 0.69], ["Al", 0.9833, 0.8273, 0.9501], ["O", 0.0843, 0.1132, 0.8928], ["O", 0.1056, 0.153, 0.8244], ["La", 0.3354, 0.2447, 0.8829], ["O", 0.9289, 0.0128, 0.7674], ["O", 0.9636, 0.8161, 0.9128], ["O", 0.9691, 0.4897, 0.6406], ["O", 0.6626, 0.7282, 0.7952], ["O", 0.0751, 0.8906, 0.787], ["La", 0.9543, 0.5658, 0.86], ["Al", 0.6561, 0.9099, 0.8823], ["La", 0.7245, 0.5865, 0.9148], ["O", 0.8294, 0.1583, 0.9591], ["La", 0.8576, 0.3363, 0.7968], ["O", 0.3375, 0.166, 0.9586], ["O", 0.6451, 0.3233, 0.9621], ["O", 0.3136, 0.7077, 0.7035], ["O", 0.3963, 0.6007, 0.7706], ["O", 0.0043, 0.4824, 0.9603], ["Al", 0.2248, 0.9094, 0.8585], ["O", 0.4118, 0.3078, 0.8362], ["Al", 0.8733, 0.3698, 0.7058], ["O", 0.3381, 0.9958, 0.8294], ["Al", 0.5359, 0.8206, 0.9472], ["O", 0.9656, 0.5865, 0.8079], ["O", 0.8311, 0.1469, 0.6427], ["La", 0.4076, 0.8642, 0.7414], ["O", 0.1345, 0.4374, 0.8474], ["La", 0.3336, 0.0263, 0.6725], ["O", 0.6778, 0.8211, 0.961], ["O", 0.3432, 0.4585, 0.9076], ["Al", 0.8153, 0.4856, 0.6527], ["La", 0.9029, 0.9329, 0.8132], ["O", 0.2351, 0.3719, 0.6428], ["O", 0.9119, 0.0104, 0.7024], ["La", 0.7295, 0.2351, 0.9243], ["La", 0.6183, 0.5094, 0.8232], ["O", 0.4953, 0.9533, 0.9582], ["O", 0.4084, 0.2448, 0.7009], ["O", 0.0508, 0.4348, 0.6978], ["O", 0.8342, 0.3712, 0.7421], ["La", 0.5557, 0.2292, 0.7449], ["O", 0.4926, 0.4728, 0.9593], ["O", 0.3783, 0.6597, 0.9585], ["O", 0.4958, 0.9994, 0.6429], ["O", 0.9761, 0.3275, 0.9092], ["La", 0.1242, 0.6648, 0.6781], ["La", 0.6472, 0.987, 0.6743], ["O", 0.1446, 0.6741, 0.753], ["O", 0.3034, 0.0084, 0.8894], ["O", 0.5007, 0.0424, 0.7077], ["O", 0.8391, 0.6704, 0.961], ["La", 0.6106, 0.6717, 0.7426], ["Al", 0.0204, 0.4971, 0.9241], ["O", 0.2057, 0.7426, 0.8528], ["O", 0.4285, 0.5753, 0.829], ["O", 0.0634, 0.3686, 0.7765]]}, "structure_after_r2scan": {"lattice_angstrom": [[9.567, 5.524, 0.0], [-9.567, 5.524, 0.0], [0.0, 0.0, 46.585]], "sites_fractional": [["Ga", 0.9946, 0.4954, 0.6028], ["Ga", 0.1686, 0.8362, 0.6034], ["Ga", 0.0015, 0.0058, 0.605], ["Ga", 0.1731, 0.3371, 0.6048], ["Ga", 0.3343, 0.6718, 0.5956], ["Ga", 0.3298, 0.1677, 0.6021], ["Ga", 0.505, 0.5042, 0.592], ["Ga", 0.6706, 0.8361, 0.6068], ["Ga", 0.4988, 0.0049, 0.6044], ["Ga", 0.6616, 0.3346, 0.6025], ["Ga", 0.8383, 0.6689, 0.6019], ["Ga", 0.8307, 0.1642, 0.6044], ["N", 0.1636, 0.6643, 0.5886], ["N", 0.3337, 0.003, 0.5884], ["N", 0.1662, 0.1708, 0.5886], ["N", 0.336, 0.5046, 0.5875], ["N", 0.5039, 0.8377, 0.5898], ["N", 0.497, 0.3333, 0.5867], ["N", 0.6715, 0.6726, 0.5885], ["N", 0.8316, 0.9982, 0.5893], ["N", 0.666, 0.17, 0.5893], ["N", 0.8312, 0.4995, 0.5876], ["N", 0.0027, 0.838, 0.5893], ["N", 0.0032, 0.3327, 0.5901], ["Ga", 0.1638, 0.6664, 0.5463], ["Ga", 0.3336, 0.0002, 0.5471], ["Ga", 0.1657, 0.1665, 0.5472], ["Ga", 0.3306, 0.4986, 0.5449], ["Ga", 0.5036, 0.8368, 0.5469], ["Ga", 0.4997, 0.3301, 0.5452], ["Ga", 0.6711, 0.6715, 0.546], ["Ga", 0.8339, 0.0003, 0.5479], ["Ga", 0.6672, 0.1671, 0.5475], ["Ga", 0.8328, 0.4997, 0.5466], ["Ga", 0.0011, 0.8354, 0.5475], ["Ga", 0.9998, 0.3324, 0.5479], ["N", 0.0, 0.5, 0.5328], ["N", 0.1667, 0.8333, 0.5328], ["N", 0.0, 0.0, 0.5328], ["N", 0.1667, 0.3333, 0.5328], ["N", 0.3333, 0.6667, 0.5328], ["N", 0.3333, 0.1667, 0.5328], ["N", 0.5, 0.5, 0.5328], ["N", 0.6667, 0.8333, 0.5328], ["N", 0.5, 0.0, 0.5328], ["N", 0.6667, 0.3333, 0.5328], ["N", 0.8333, 0.6667, 0.5328], ["N", 0.8333, 0.1667, 0.5328], ["Ga", 0.0, 0.5, 0.4908], ["Ga", 0.1667, 0.8333, 0.4908], ["Ga", 0.0, 0.0, 0.4908], ["Ga", 0.1667, 0.3333, 0.4908], ["Ga", 0.3333, 0.6667, 0.4908], ["Ga", 0.3333, 0.1667, 0.4908], ["Ga", 0.5, 0.5, 0.4908], ["Ga", 0.6667, 0.8333, 0.4908], ["Ga", 0.5, 0.0, 0.4908], ["Ga", 0.6667, 0.3333, 0.4908], ["Ga", 0.8333, 0.6667, 0.4908], ["Ga", 0.8333, 0.1667, 0.4908], ["N", 0.1667, 0.6667, 0.477], ["N", 0.3333, 1.0, 0.477], ["N", 0.1667, 0.1667, 0.477], ["N", 0.3333, 0.5, 0.477], ["N", 0.5, 0.8333, 0.477], ["N", 0.5, 0.3333, 0.477], ["N", 0.6667, 0.6667, 0.477], ["N", 0.8333, 1.0, 0.477], ["N", 0.6667, 0.1667, 0.477], ["N", 0.8333, 0.5, 0.477], ["N", 0.0, 0.8333, 0.477], ["N", 1.0, 0.3333, 0.477], ["Ga", 0.1667, 0.6667, 0.435], ["Ga", 0.3333, 1.0, 0.435], ["Ga", 0.1667, 0.1667, 0.435], ["Ga", 0.3333, 0.5, 0.435], ["Ga", 0.5, 0.8333, 0.435], ["Ga", 0.5, 0.3333, 0.435], ["Ga", 0.6667, 0.6667, 0.435], ["Ga", 0.8333, 1.0, 0.435], ["Ga", 0.6667, 0.1667, 0.435], ["Ga", 0.8333, 0.5, 0.435], ["Ga", 0.0, 0.8333, 0.435], ["Ga", 1.0, 0.3333, 0.435], ["N", 0.0, 0.5, 0.4213], ["N", 0.1667, 0.8333, 0.4213], ["N", 0.0, 0.0, 0.4213], ["N", 0.1667, 0.3333, 0.4213], ["N", 0.3333, 0.6667, 0.4213], ["N", 0.3333, 0.1667, 0.4213], ["N", 0.5, 0.5, 0.4213], ["N", 0.6667, 0.8333, 0.4213], ["N", 0.5, 0.0, 0.4213], ["N", 0.6667, 0.3333, 0.4213], ["N", 0.8333, 0.6667, 0.4213], ["N", 0.8333, 0.1667, 0.4213], ["Ga", 0.0, 0.5, 0.3793], ["Ga", 0.1667, 0.8333, 0.3793], ["Ga", 0.0, 0.0, 0.3793], ["Ga", 0.1667, 0.3333, 0.3793], ["Ga", 0.3333, 0.6667, 0.3793], ["Ga", 0.3333, 0.1667, 0.3793], ["Ga", 0.5, 0.5, 0.3793], ["Ga", 0.6667, 0.8333, 0.3793], ["Ga", 0.5, 0.0, 0.3793], ["Ga", 0.6667, 0.3333, 0.3793], ["Ga", 0.8333, 0.6667, 0.3793], ["Ga", 0.8333, 0.1667, 0.3793], ["N", 0.1667, 0.6667, 0.3655], ["N", 0.3333, 1.0, 0.3655], ["N", 0.1667, 0.1667, 0.3655], ["N", 0.3333, 0.5, 0.3655], ["N", 0.5, 0.8333, 0.3655], ["N", 0.5, 0.3333, 0.3655], ["N", 0.6667, 0.6667, 0.3655], ["N", 0.8333, 1.0, 0.3655], ["N", 0.6667, 0.1667, 0.3655], ["N", 0.8333, 0.5, 0.3655], ["N", 0.0, 0.8333, 0.3655], ["N", 1.0, 0.3333, 0.3655], ["H", 0.3333, 1.0, 0.3436], ["H", 0.1667, 0.1667, 0.3436], ["H", 0.3333, 0.5, 0.3436], ["H", 0.5, 0.8333, 0.3436], ["H", 0.6667, 0.6667, 0.3436], ["H", 0.6667, 0.1667, 0.3436], ["H", 0.8333, 0.5, 0.3436], ["H", 0.0, 0.8333, 0.3436], ["H", 1.0, 0.3333, 0.3436], ["Ga", 1.0, 0.4965, 0.9982], ["Ga", 0.1614, 0.8297, 0.0006], ["Ga", 0.9989, 0.9991, 0.0023], ["Ga", 0.1709, 0.3365, 0.0017], ["Ga", 0.3381, 0.6655, 0.9998], ["Ga", 0.3299, 0.1604, 0.9988], ["Ga", 0.5014, 0.4977, 0.0009], ["Ga", 0.673, 0.8315, 0.9998], ["Ga", 0.4995, 0.9943, 0.9987], ["Ga", 0.6662, 0.3314, 0.0012], ["Ga", 0.8308, 0.6611, 0.0], ["Ga", 0.8294, 0.1641, 0.9985], ["N", 0.1694, 0.665, 0.0123], ["N", 0.3326, 0.9955, 0.0128], ["N", 0.1685, 0.1669, 0.0138], ["N", 0.3374, 0.5015, 0.0145], ["N", 0.5028, 0.8313, 0.0137], ["N", 0.4965, 0.3292, 0.014], ["N", 0.6662, 0.6623, 0.0141], ["N", 0.8329, 0.0009, 0.0143], ["N", 0.6631, 0.1622, 0.0132], ["N", 0.8346, 0.4974, 0.0137], ["N", 0.9968, 0.8298, 0.0149], ["N", 0.9994, 0.33, 0.0134], ["Ga", 0.167, 0.6661, 0.055], ["Ga", 0.3338, 0.9997, 0.0551], ["Ga", 0.1676, 0.1669, 0.0557], ["Ga", 0.3343, 0.5007, 0.0561], ["Ga", 0.5005, 0.8333, 0.0554], ["Ga", 0.4992, 0.3327, 0.0557], ["Ga", 0.6668, 0.6663, 0.0557], ["Ga", 0.8328, 0.0005, 0.0557], ["Ga", 0.6662, 0.1655, 0.0553], ["Ga", 0.834, 0.5001, 0.0555], ["Ga", 0.9993, 0.8325, 0.0562], ["Ga", 0.9992, 0.3326, 0.0552], ["N", 0.0, 0.5, 0.0695], ["N", 0.1667, 0.8333, 0.0695], ["N", 0.0, 0.0, 0.0695], ["N", 0.1667, 0.3333, 0.0695], ["N", 0.3333, 0.6667, 0.0695], ["N", 0.3333, 0.1667, 0.0695], ["N", 0.5, 0.5, 0.0695], ["N", 0.6667, 0.8333, 0.0695], ["N", 0.5, 0.0, 0.0695], ["N", 0.6667, 0.3333, 0.0695], ["N", 0.8333, 0.6667, 0.0695], ["N", 0.8333, 0.1667, 0.0695], ["Ga", 0.0, 0.5, 0.1115], ["Ga", 0.1667, 0.8333, 0.1115], ["Ga", 0.0, 0.0, 0.1115], ["Ga", 0.1667, 0.3333, 0.1115], ["Ga", 0.3333, 0.6667, 0.1115], ["Ga", 0.3333, 0.1667, 0.1115], ["Ga", 0.5, 0.5, 0.1115], ["Ga", 0.6667, 0.8333, 0.1115], ["Ga", 0.5, 0.0, 0.1115], ["Ga", 0.6667, 0.3333, 0.1115], ["Ga", 0.8333, 0.6667, 0.1115], ["Ga", 0.8333, 0.1667, 0.1115], ["N", 0.1667, 0.6667, 0.1252], ["N", 0.3333, 1.0, 0.1252], ["N", 0.1667, 0.1667, 0.1252], ["N", 0.3333, 0.5, 0.1252], ["N", 0.5, 0.8333, 0.1252], ["N", 0.5, 0.3333, 0.1252], ["N", 0.6667, 0.6667, 0.1252], ["N", 0.8333, 1.0, 0.1252], ["N", 0.6667, 0.1667, 0.1252], ["N", 0.8333, 0.5, 0.1252], ["N", 0.0, 0.8333, 0.1252], ["N", 1.0, 0.3333, 0.1252], ["Ga", 0.1667, 0.6667, 0.1673], ["Ga", 0.3333, 1.0, 0.1673], ["Ga", 0.1667, 0.1667, 0.1673], ["Ga", 0.3333, 0.5, 0.1673], ["Ga", 0.5, 0.8333, 0.1673], ["Ga", 0.5, 0.3333, 0.1673], ["Ga", 0.6667, 0.6667, 0.1673], ["Ga", 0.8333, 1.0, 0.1673], ["Ga", 0.6667, 0.1667, 0.1673], ["Ga", 0.8333, 0.5, 0.1673], ["Ga", 0.0, 0.8333, 0.1673], ["Ga", 1.0, 0.3333, 0.1673], ["N", 0.0, 0.5, 0.181], ["N", 0.1667, 0.8333, 0.181], ["N", 0.0, 0.0, 0.181], ["N", 0.1667, 0.3333, 0.181], ["N", 0.3333, 0.6667, 0.181], ["N", 0.3333, 0.1667, 0.181], ["N", 0.5, 0.5, 0.181], ["N", 0.6667, 0.8333, 0.181], ["N", 0.5, 0.0, 0.181], ["N", 0.6667, 0.3333, 0.181], ["N", 0.8333, 0.6667, 0.181], ["N", 0.8333, 0.1667, 0.181], ["Ga", 0.0, 0.5, 0.223], ["Ga", 0.1667, 0.8333, 0.223], ["Ga", 0.0, 0.0, 0.223], ["Ga", 0.1667, 0.3333, 0.223], ["Ga", 0.3333, 0.6667, 0.223], ["Ga", 0.3333, 0.1667, 0.223], ["Ga", 0.5, 0.5, 0.223], ["Ga", 0.6667, 0.8333, 0.223], ["Ga", 0.5, 0.0, 0.223], ["Ga", 0.6667, 0.3333, 0.223], ["Ga", 0.8333, 0.6667, 0.223], ["Ga", 0.8333, 0.1667, 0.223], ["N", 0.1667, 0.6667, 0.2367], ["N", 0.3333, 1.0, 0.2367], ["N", 0.1667, 0.1667, 0.2367], ["N", 0.3333, 0.5, 0.2367], ["N", 0.5, 0.8333, 0.2367], ["N", 0.5, 0.3333, 0.2367], ["N", 0.6667, 0.6667, 0.2367], ["N", 0.8333, 1.0, 0.2367], ["N", 0.6667, 0.1667, 0.2367], ["N", 0.8333, 0.5, 0.2367], ["N", 0.0, 0.8333, 0.2367], ["N", 1.0, 0.3333, 0.2367], ["H", 0.3333, 1.0, 0.2586], ["H", 0.1667, 0.1667, 0.2586], ["H", 0.3333, 0.5, 0.2586], ["H", 0.5, 0.8333, 0.2586], ["H", 0.6667, 0.6667, 0.2586], ["H", 0.6667, 0.1667, 0.2586], ["H", 0.8333, 0.5, 0.2586], ["H", 0.0, 0.8333, 0.2586], ["H", 1.0, 0.3333, 0.2586], ["La", 0.062, 0.9963, 0.7367], ["O", 0.7055, 0.1019, 0.8872], ["O", 0.6454, 0.3745, 0.6404], ["La", 0.878, 0.8392, 0.6745], ["O", 0.4216, 0.501, 0.7121], ["O", 0.1896, 0.8294, 0.6414], ["O", 0.1509, 0.2579, 0.718], ["O", 0.9985, 0.9941, 0.9629], ["O", 0.1033, 0.884, 0.6967], ["O", 0.3313, 0.0371, 0.7606], ["La", 0.1786, 0.7794, 0.7998], ["La", 0.2027, 0.5144, 0.7362], ["O", 0.0106, 0.0229, 0.6437], ["O", 0.3548, 0.3042, 0.7608], ["La", 0.2668, 0.134, 0.7986], ["O", 0.8657, 0.5126, 0.9102], ["Al", 0.4852, 0.7256, 0.8026], ["Al", 0.3267, 0.3262, 0.7249], ["O", 0.348, 0.1992, 0.6405], ["O", 0.7987, 0.2062, 0.6993], ["O", 0.8358, 0.7617, 0.7289], ["O", 0.838, 0.656, 0.6412], ["Al", 0.9722, 0.9439, 0.8839], ["O", 0.2008, 0.3627, 0.9622], ["La", 0.0148, 0.2293, 0.6738], ["La", 0.4383, 0.4067, 0.6633], ["O", 0.6613, 0.4985, 0.7716], ["O", 0.0422, 0.8979, 0.8545], ["O", 0.5327, 0.8604, 0.8535], ["La", 0.9412, 0.2271, 0.8615], ["O", 0.6658, 0.8155, 0.6457], ["O", 0.4337, 0.8506, 0.7974], ["La", 0.3237, 0.645, 0.8727], ["O", 0.7356, 0.5948, 0.8646], ["O", 0.6126, 0.8806, 0.7308], ["La", 0.2304, 0.4064, 0.809], ["O", 0.5269, 0.819, 0.9095], ["O", 0.5303, 0.3361, 0.9117], ["La", 0.8954, 0.6234, 0.7548], ["O", 0.6358, 0.1557, 0.7781], ["Al", 0.4891, 0.3162, 0.9484], ["O", 0.8126, 0.3475, 0.8449], ["La", 0.569, 0.0499, 0.8266], ["O", 0.1307, 0.835, 0.9612], ["La", 0.295, 0.8967, 0.927], ["La", 0.7907, 0.0945, 0.7443], ["Al", 0.3471, 0.4962, 0.9443], ["O", 0.8066, 0.1099, 0.8197], ["O", 0.173, 0.6627, 0.9105], ["La", 0.0187, 0.1888, 0.9371], ["O", 0.8105, 0.9287, 0.8745], ["O", 0.8271, 0.5025, 0.6907], ["Al", 0.9778, 0.8374, 0.9495], ["O", 0.0776, 0.1263, 0.8928], ["O", 0.099, 0.1734, 0.8268], ["La", 0.3321, 0.2626, 0.8806], ["O", 0.9358, 0.0498, 0.7676], ["O", 0.9527, 0.8312, 0.9124], ["O", 0.9621, 0.489, 0.6414], ["O", 0.6585, 0.7589, 0.7967], ["O", 0.0563, 0.8963, 0.7856], ["La", 0.9408, 0.5755, 0.8593], ["Al", 0.6503, 0.924, 0.8823], ["La", 0.7149, 0.5994, 0.9143], ["O", 0.8201, 0.1646, 0.9591], ["La", 0.8617, 0.3453, 0.7967], ["O", 0.3434, 0.1618, 0.959], ["O", 0.6432, 0.331, 0.9623], ["O", 0.3055, 0.728, 0.7024], ["O", 0.3911, 0.6148, 0.7724], ["O", 0.9988, 0.4857, 0.9602], ["Al", 0.2124, 0.9224, 0.8583], ["O", 0.4133, 0.3277, 0.8336], ["Al", 0.8635, 0.3805, 0.7074], ["O", 0.3228, 0.0089, 0.8289], ["Al", 0.5301, 0.8229, 0.947], ["O", 0.9386, 0.5922, 0.8068], ["O", 0.819, 0.1466, 0.6427], ["La", 0.3973, 0.8786, 0.7418], ["O", 0.1272, 0.4559, 0.8469], ["La", 0.3301, 0.0336, 0.6732], ["O", 0.6734, 0.8258, 0.961], ["O", 0.343, 0.4689, 0.9072], ["Al", 0.8112, 0.4926, 0.6532], ["La", 0.8947, 0.9515, 0.8128], ["O", 0.2277, 0.3789, 0.6426], ["O", 0.8932, 0.0208, 0.7012], ["La", 0.7333, 0.2587, 0.9234], ["La", 0.617, 0.5348, 0.8212], ["O", 0.4877, 0.953, 0.9588], ["O", 0.398, 0.2536, 0.7009], ["O", 0.0412, 0.4478, 0.6997], ["O", 0.8206, 0.3815, 0.7434], ["La", 0.5465, 0.2482, 0.7449], ["O", 0.4866, 0.4731, 0.9594], ["O", 0.3772, 0.6602, 0.9592], ["O", 0.4923, 0.0049, 0.6431], ["O", 0.9783, 0.3506, 0.9087], ["La", 0.1117, 0.6762, 0.6792], ["La", 0.6394, 0.9911, 0.6755], ["O", 0.1411, 0.6888, 0.7532], ["O", 0.2947, 0.0252, 0.8885], ["O", 0.4998, 0.0593, 0.7085], ["O", 0.8355, 0.6802, 0.9609], ["La", 0.6008, 0.6696, 0.7446], ["Al", 0.0224, 0.5193, 0.9244], ["O", 0.1917, 0.755, 0.8532], ["O", 0.4276, 0.5982, 0.8303], ["O", 0.0706, 0.3957, 0.7768]]}, "definitions": "The barrier for holes is the channel's valence edge less the insulator's, and that for electrons is the insulator's conduction edge less the channel's. By our own rule, the glass's valence edge passes over one filled level for every 20 anions, which in oxides usually puts it 0.2 to 0.7 eV under the highest, and with nitrogen can put it further. Its conduction edge passes over up to as many empty levels that are spread over fewer than ten atoms.", "run_times": ["r²SCAN and HSE06 on the channel's crystal (4 atoms): 11 s on 16 vCPUs (Intel Xeon).", "melt, quench and vibrations of the glass with PET-MAD, 6 runs (100 atoms): 1,392 to 1,941 s each on 4 vCPUs (AMD EPYC).", "r²SCAN relaxation of the glass in the DFT code, 6 runs (100 atoms): 110 to 1,092 s each on 16 vCPUs (AMD EPYC, Intel Xeon).", "levels of the glass in the DFT code, once with HSE06 and twice with dielectric-dependent PBE0, 6 runs (100 atoms): 223 to 820 s each on 16 vCPUs (AMD EPYC, Intel Xeon).", "melt and quench of the insulator on the channel with PET-MAD, 10 runs (277 atoms): 650 to 2,382 s each on 16 vCPUs (AMD EPYC, Intel Xeon).", "r²SCAN relaxation of the stack in the DFT code, 10 runs (367 atoms): 335 to 1,178 s each on 16 vCPUs (AMD EPYC, Intel Xeon)."]}